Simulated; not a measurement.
{"formula": "MgZn12", "space_group": "I4/mmm", "property": "Bader charges", "method": {"name": "r²SCAN, with Bader's analysis of the density", "program": "our DFT code", "known_error": "In our tests on over 100 crystals, our DFT code's and VASP's mean charges of an element differed by 0.01 e in the median, and by about 0.3 e at most, in perchlorates, where our DFT code's match a calculation with all the electrons."}, "notes": ["Sites are numbered by element in the order of the structure's list, and are given only where an element's atoms differ by 0.05 e or more.", "A Bader charge is not an oxidation state: in a salt it's usually smaller, and in an alloy it also counts how the atoms share the space.", "Our own script averages the atoms' charges, and gives any maximum of the density on a bond between two like atoms of a non-metal or metalloid to those atoms.", "Electrons between the atoms, as in an electride, count as an atom's unless the density has a maximum there."], "values": {"mean_charges_e": {"Mg": 1.62, "Zn": -0.13}, "charges_of_unlike_sites_e": {"Zn1": -0.14, "Zn2": -0.08, "Zn3": -0.18}, "mean_basin_volumes_Å3": {"Mg": 7.0, "Zn": 15.7}}, "structure": {"cell": {"a": 8.734, "c": 5.109}, "sites": [["Mg", "2a", 0, 0, 0], ["Zn", "8f", 0.25, 0.25, 0.25], ["Zn", "8i", 0.3519, 0, 0], ["Zn", "8j", 0.2829, 0.5, 0]], "relaxed_in": "r²SCAN", "starting_structure": "a calculated one from the Alexandria database"}, "ground_state": {"method": "r²SCAN", "program": "our DFT code", "energy_above_hull_meV_per_atom": 36, "magnetic_order": "none"}, "run_times": {"this_property": ["Our DFT code, r²SCAN single point with Bader charges (13 atoms, 500 k-points): 39 s on 4 vCPUs (AMD EPYC)."]}}